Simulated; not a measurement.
{"formula": "C10H8F2O2", "space_group": "P-1", "property": "band gap under pressure", "method": {"name": "r²SCAN+rVV10, from cells of slightly less and more volume with the shape and atoms relaxed, at 0 K", "program": "dft", "known_error": "In our tests of r²SCAN on nine mostly stiff crystals without moments, the gap's dE/d ln V was on average 1.0 eV from the measured one and its dE/dP 7 meV per GPa, though a soft crystal's error per GPa can be many times that."}, "notes": ["Its molecules, chains or layers are only weakly bound to one another, so the modulus, and any slope per GPa, is rough.", "The remaining notes are on the crystal's structure and ground state.", "In a crystal of molecules, the gap in r²SCAN+rVV10 was typically 35 to 45% narrower than by G₀W₀ in our tests."], "caution": "Some of these results are doubtful; see the notes after them.", "structure": {"cell": {"a": 5.961, "b": 6.273, "c": 10.493, "alpha": 93.58, "beta": 101.73, "gamma": 92.96}, "sites": [["C", "2i", 0.0369, 0.4262, 0.287], ["C", "2i", 0.0241, 0.2336, 0.1802], ["C", "2i", 0.0595, 0.9227, 0.7254], ["C", "2i", 0.0427, 0.7325, 0.621], ["C", "2i", 0.0862, 0.7522, 0.9577], ["C", "2i", 0.2131, 0.2236, 0.4352], ["C", "2i", 0.1975, 0.0334, 0.3308], ["C", "2i", 0.2939, 0.3826, 0.3429], ["C", "2i", 0.2791, 0.1918, 0.2368], ["C", "2i", 0.4372, 0.6902, 0.0961], ["H", "2i", 0.0282, 0.4183, 0.7335], ["H", "2i", 0.2003, 0.0435, 0.7544], ["H", "2i", 0.2594, 0.8766, 0.3504], ["H", "2i", 0.4331, 0.5054, 0.3706], ["H", "2i", 0.4078, 0.1635, 0.1786], ["H", "2i", 0.3812, 0.53, 0.1165], ["H", "2i", 0.3832, 0.3032, 0.9109], ["H", "2i", 0.4072, 0.8061, 0.1713], ["O", "2i", 0.0111, 0.2522, 0.9512], ["O", "2i", 0.3132, 0.7384, 0.9697], ["F", "2i", 0.2034, 0.6933, 0.5482], ["F", "2i", 0.3073, 0.2146, 0.5645]], "relaxed_in": "r²SCAN+rVV10", "starting_structure": "a measured one from the Crystallography Open Database"}, "values": {"gap_slope_with_pressure_meV_per_GPa": -49.4, "gap_slope_with_log_volume_eV": 0.72, "least_direct_gap_slope_with_log_volume_eV": 0.63, "hydrostatic_bulk_modulus_GPa": 14.6}, "ground_state": {"method": "r²SCAN+rVV10", "program": "dft", "energy_above_hull_meV_per_atom": 505, "band_gap_eV": 4.85, "magnetic_order": "none"}, "notes_on_the_results": {"notes": ["With 2% less and more volume (steps of 0.02 in ln V), and the shape and atoms relaxed, the pressure changes by +0.32 and −0.27 GPa, which is a bulk modulus of 14.6 GPa. Each 1% of volume changes a by 0.36%, b by 0.50% and c by 0.14%, and the angles too.", "The r²SCAN+rVV10 gap changes by −15 meV when squeezed and by +14 meV when stretched, so dE/d ln V is 0.72 eV and dE/dP is −49.4 meV per GPa.", "The least direct gap changes by −13 meV when squeezed and by +12 meV when stretched, so its dE/d ln V is 0.63 eV and its dE/dP is −43.4 meV per GPa.", "A slope of under 1 eV in the volume is within the method's error, so even its sign is unsure.", "The remaining notes are on the crystal's structure and ground state.", "Its volume ends 7% smaller than in the measured structure from which it began. The calculation leaves out thermal and zero-point expansion."]}, "run_times": {"this_property": ["r²SCAN+rVV10 relaxation in a fixed cell, 11 runs (44 atoms, 108 k-points): from 12 s (1 step) to 73 s (9 steps) on 16 vCPUs, summing to 6.9 min.", "r²SCAN+rVV10 single point with band energies, 3 runs (44 atoms, bands at 65 k-points): from 9 s to 11 s (both of those: 30 k-points) on 16 vCPUs (AMD EPYC), summing to 30 s.", "Together these used 2.0 vCPU-hours."]}}